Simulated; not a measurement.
{"capacitor": "A film of wurtzite Al₀.₆₇Sc₀.₃₃N (0001), 8 cation planes thick, at the polar bulk's lattice, between Mo(110) electrodes, with 1/3 N added for each outermost cation at the top face", "model": "It's a periodic stack at 0 K, which starts as one domain with abrupt, coherent interfaces, though the search may move their outermost anions. One slab of the electrode joins the film's top to the next image's bottom, which shorts the capacitor. The cell's area is 82.9 Å², each plane has 9 of the film's cations, and the electrodes are strained onto it. The alloy is one ordered arrangement, with the same composition in every layer, and its rarer cations in zigzag chains of neighbours across the film, so its gap can differ from a random alloy's. Unless a change is named, the film starts stoichiometric, in whole bilayers. Polarisation is counted from the flat, layered form's, so it points to the metal-polar face.", "method": "Plane-wave PAW DFT in VASP 6.6.1 at 520 eV, with 3 irreducible k-points, Gaussian smearing of 0.15 eV and no spin. For each face the learned potential PET-MAD proposed structures, from a basin-hopping search of the registry and the outermost atoms' places, at one orientation of the electrode. Where it found several low ones, they were ranked by three DFT steps each, in a film of 6 cation planes whose middle was held as in the bulk. The whole stack's atoms and its third cell vector were then relaxed in r²SCAN+rVV10, with PET-MAD proposing the steps. Every other method is a single point on that structure. A barrier is the distance from the Fermi level to the film's band edge, extrapolated to its outermost cations along the straight line of the electrostatic potential at its middle's atoms, whose slope is the field. In a polar (001) fluorite that line is fitted with a tail from each face, which falls to 31% a plane, so its field is the one that the middle would have without the faces' distortions. r²SCAN+rVV10's edges are those of a crystal that repeats the film's middle, on a Γ-centred mesh and without spin–orbit coupling. Each other method's edges are those, moved by its difference from r²SCAN+rVV10 in the bulk. r²SCAN+rVV10, PBEsol, LDA and RPBE, whose gaps are too small, are each self-consistent in the whole stack, as is TASK, whose gap is wider. The values with HSE06's edges keep r²SCAN+rVV10's potential and Fermi level in the stack. The polarisation is the Berry phase of the crystal that repeats the middle, and the displacement field adds the electrons' response to the film's field, by PBEsol's optical permittivity. A layer's offset is null where it lacks a fifth or more of the bulk's anions. A contact is a pair within 1.2 times the sum of its covalent radii, and isn't a bond where anions lie between two metals.", "known_errors": "These ideal interfaces miss our marks against measured ones, which are rough, oxidised and full of defects. Our 52 barriers with HSE06's edges are a mean of 0.6 eV (28%) off, counting three that we couldn't calculate as wholly wrong, and their changes between electrodes 0.47 eV (94%), with 71% of signs right. In GaN the Fermi level always came out too near the valence band, by up to 1.2 eV. In our own tests, HSE06 in the whole stack differed from its edges alone by a mean of 0.15 eV, and by up to 0.7 (25%). An electrode twice as thick moved two stacks' barriers by up to 0.07 eV (3%), and Quantum ESPRESSO matched VASP's PBEsol barriers to a mean of 0.01 eV (under 1%). The barriers' changes on switching also miss our mark. Eight are a mean of 0.7 eV (130%) from measured ones, which is worse than guessing no change. SrRuO₃'s screening length on BaTiO₃ is 2.1 and 3.4 times two measured ones. An electrode twice as thick moved two stacks' changes by 0.05 eV (14 and 10%). The four built-in voltages that we checked against measurements were a mean of 1.3 V (about 190%) off, and two had the wrong sign. These energies have no measured values to be checked against. Faces of nearly the same energy can have very different barriers, and the search can miss a lower one. Between HfO₂, Hf₀.₅Zr₀.₅O₂ and ZrO₂ on one electrode, beyond the usual shift between those films, 30% of the barriers differed by over 0.25 eV (14% of their mean), and the worst by 2.5 eV, which can reverse the change on switching. So such a difference may come from the face that was found, and not from the film or electrode.", "numerical_checks": {"polarised_upwards": "The relaxation took 7 DFT points, and left a largest force of 0.046 eV/Å. A single point with spin ended with no moment over 0.05 µB. A finer k-mesh moves PBEsol's barriers by up to 0.005 eV (0.2% of its gap), and the voltage across the film from 0.491 to 0.483 V (by 2%).", "polarised_downwards": "The relaxation took 13 DFT points, and left a largest force of 0.018 eV/Å. A single point with spin ended with no moment over 0.05 µB. A finer k-mesh moves PBEsol's barriers by up to 0.002 eV (0.1% of its gap), and the voltage across the film from -0.229 to -0.231 V (by 1%)."}, "the_film's_bulk": {"lattice": "stress-free", "atoms_in_its_cell": 12, "that_cell's_r²SCAN+rVV10_edges_A": [5.636, 5.657, 4.96], "angles_deg": [90.0, 90.0, 119.9], "gaps_eV": {"r²SCAN+rVV10": 3.28, "PBEsol": 2.8, "LDA": 2.75, "RPBE": 2.94, "TASK": 3.93, "HSE06": 4.2}, "the_polar_phase's_r²SCAN+rVV10_polarisation_across_the_film_uC_per_cm2": 106.3, "its_PBEsol_optical_permittivity": 5.7}, "the_electrodes": {"crystal": "bcc Mo", "face": "Mo(110)", "r²SCAN+rVV10_bulk_a_b_c_A": [3.14, 3.14, 3.14], "principal_strains_to_fit_the_film_percent": [3.6, -4.3], "atomic_planes": 5, "atoms_in_its_first_plane": {"Mo": 12}}, "on_switching": {"about": "Each polarity has its own lowest interfaces, so these include any change in their bonding or registry, which a real electrode may not follow. The effective screening length is ε₀ times the barrier's change over the displacement field's, and is negative where that bonding outweighs the imperfect screening.", "the_bottom_electrode": {"electron_barrier_with_the_polarisation_pointing_away_less_towards_it_eV": {"r²SCAN+rVV10": -0.38, "PBEsol": -0.34, "LDA": -0.33, "RPBE": -0.36, "TASK": -0.41, "the_methods_agree_in_sign": "yes", "PBEsol_on_a_finer_k-mesh": -0.34}, "r²SCAN+rVV10_effective_screening_length_A": -0.015}, "the_top_electrode": {"electron_barrier_with_the_polarisation_pointing_away_less_towards_it_eV": {"r²SCAN+rVV10": -0.39, "PBEsol": -0.38, "LDA": -0.36, "RPBE": -0.38, "TASK": -0.4, "the_methods_agree_in_sign": "yes", "PBEsol_on_a_finer_k-mesh": -0.37}, "r²SCAN+rVV10_effective_screening_length_A": -0.016}, "built-in_voltage_as_the_top's_electron_barrier_less_the_bottom's_interpolated_to_no_displacement_field_V": {"r²SCAN+rVV10": 0.14, "PBEsol": 0.13, "LDA": 0.13, "RPBE": 0.13, "TASK": 0.16, "the_methods_agree_in_sign": "yes"}, "mean_of_the_two_electron_barriers_upwards_less_downwards_eV": {"r²SCAN+rVV10": 0.01, "PBEsol": 0.02, "LDA": 0.02, "RPBE": 0.01, "TASK": 0.0, "the_methods_agree_in_sign": "too close to tell"}, "energy_polarised_upwards_less_downwards_J_per_m2": {"r²SCAN+rVV10": -0.71, "PBEsol": -0.51, "LDA": -0.44, "RPBE": -0.77, "the_methods_agree_in_sign": "yes", "PBEsol_on_a_finer_k-mesh": -0.49}, "r²SCAN+rVV10_voltage_on_the_top_electrode_that_would_make_both_equally_stable_to_first_order_V": 0.32}, "what_the_change_does": {"about": "These are against the same capacitor with no change. The changed face was searched afresh, so they include any change in its reconstruction or registry, which can outweigh a small change's own effect. The N comes from N₂ at 0 K, with no zero-point energy or correction of the molecule's binding.", "without_the_change": "It stays polar, with 103% of the bulk's polarisation across its middle.", "polarised_upwards": {"outcome": "It stays polar, with 103% of the bulk's polarisation across its middle.", "shift_of_the_top's_electron_barrier_eV": {"r²SCAN+rVV10": 0.15, "PBEsol": 0.14, "LDA": 0.14, "RPBE": 0.14, "TASK": 0.16, "the_methods_agree_in_sign": "yes"}, "energy_of_the_change_eV_for_each_atom_added": {"r²SCAN+rVV10": -2.19, "PBEsol": -2.0, "LDA": -2.36, "RPBE": -1.49, "the_methods_agree_in_sign": "yes", "PBEsol_on_a_finer_k-mesh": -1.99}}, "polarised_downwards": {"outcome": "It stays polar, with 102% of the bulk's polarisation across its middle.", "shift_of_the_top's_electron_barrier_eV": {"r²SCAN+rVV10": 0.12, "PBEsol": 0.1, "LDA": 0.1, "RPBE": 0.11, "TASK": 0.15, "the_methods_agree_in_sign": "yes"}, "energy_of_the_change_eV_for_each_atom_added": {"r²SCAN+rVV10": -0.96, "PBEsol": -1.12, "LDA": -1.6, "RPBE": -0.16, "the_methods_agree_in_sign": "yes", "PBEsol_on_a_finer_k-mesh": -1.13}}}, "polarised_upwards": {"outcome": "It stays polar, with 103% of the bulk's polarisation across its middle.", "between_the_outermost_cation_planes_A": 17.44, "barriers_at_the_bottom_and_top_eV": {"HSE06's edges on r²SCAN+rVV10's line-up": {"for_electrons": [1.39, 1.91], "for_holes": [2.88, 2.35]}, "r²SCAN+rVV10": {"for_electrons": [1.05, 1.58], "for_holes": [2.3, 1.78]}, "PBEsol": {"for_electrons": [0.81, 1.3], "for_holes": [2.05, 1.56]}, "LDA": {"for_electrons": [0.78, 1.25], "for_holes": [2.03, 1.56]}, "RPBE": {"for_electrons": [0.91, 1.41], "for_holes": [2.1, 1.6]}, "TASK": {"for_electrons": [1.38, 1.94], "for_holes": [2.62, 2.05]}, "PBEsol_on_a_finer_k-mesh": {"for_electrons": [0.82, 1.3], "for_holes": [2.05, 1.56]}}, "upward_field_in_the_film_MV_per_cm": {"r²SCAN+rVV10": 3.0, "PBEsol": 2.8, "LDA": 2.7, "RPBE": 2.9, "TASK": 3.2}, "r²SCAN+rVV10_in_the_middle": {"upward_polarisation_of_its_structure_at_no_field_uC_per_cm2": 109.4, "upward_displacement_field_uC_per_cm2": 110.9, "strain_across_the_film_percent": 0.5}, "r²SCAN+rVV10_cation_planes_from_the_bottom": {"height_A": [0.0, 2.48, 4.97, 7.46, 9.96, 12.44, 14.91, 17.44], "cations'_offset_above_their_layer's_anions_A": [0.55, 0.52, 0.52, 0.52, 0.52, 0.52, 0.51, 0.56], "that_offset_in_the_bulk_A": [0.5, 0.5, 0.5, 0.5, 0.5, 0.5, 0.5, 0.5], "states_at_the_Fermi_level_per_eV_and_cation": [0.039, 0.0041, 0.00053, 7.5e-05, 9.5e-05, 0.00056, 0.004, 0.034], "cations'_mean_Bader_charge_e": [2.18, 2.23, 2.23, 2.23, 2.23, 2.22, 2.23, 2.12]}, "r²SCAN+rVV10_interfaces": {"bottom": {"outermost_cations_to_the_electrode's_first_plane_A": 2.55, "that_plane's_buckling_A": 0.27, "outermost_non-metals'_heights_beyond_those_cations_A": {"N": [0.19, 0.21, 0.35, 0.45, 0.65, 0.68, 0.69, 0.84, 0.86]}, "contacts_from_the_film_to_the_electrode": [{"pair": "N–Mo", "per_nm2": 19.3, "shortest_and_mean_A": [2.07, 2.33]}, {"pair": "Al–Mo", "per_nm2": 13.3, "shortest_and_mean_A": [2.66, 2.92]}, {"pair": "Sc–Mo", "per_nm2": 15.7, "shortest_and_mean_A": [2.75, 3.28]}], "Bader_charge_of_the_electrode's_nearer_half_e_per_nm2": 3.42, "outermost_non-metals'_mean_Bader_charges_e": {"N": -2.01}, "search": "PET-MAD relaxed 192 structures, and DFT tried 4. In J/m² over the chosen one they had 0.00, 0.31, 0.23, 0.30 in r²SCAN+rVV10, roughly, and 0.00, 0.25, 0.29, 0.30 on PET-MAD."}, "top": {"outermost_cations_to_the_electrode's_first_plane_A": 2.9, "that_plane's_buckling_A": 0.33, "outermost_non-metals'_heights_beyond_those_cations_A": {"N": [-0.66, -0.6, -0.59, -0.59, -0.57, -0.55, -0.53, -0.51, -0.4, 1.69, 1.73, 1.74]}, "contacts_from_the_film_to_the_electrode": [{"pair": "N–Mo", "per_nm2": 10.9, "shortest_and_mean_A": [1.99, 2.07]}, {"pair": "Sc–Mo", "per_nm2": 13.3, "shortest_and_mean_A": [2.97, 3.52]}, {"pair": "Al–Mo", "per_nm2": 9.6, "shortest_and_mean_A": [2.98, 3.11]}], "Bader_charge_of_the_electrode's_nearer_half_e_per_nm2": 1.36, "outermost_non-metals'_mean_Bader_charges_e": {"N": -2.04}, "search": "PET-MAD relaxed 192 structures, and DFT tried 4. In J/m² over the chosen one they had 0.00, 0.03, 0.04, 0.09 in r²SCAN+rVV10, roughly, and 0.00, 0.02, 0.02, 0.02 on PET-MAD."}}, "r²SCAN+rVV10_structure": {"formula": "Sc24N75Al48Mo60", "cell_A": [[5.636, 0.0, 0.0], [-2.818, 14.715, 0.0], [1.447, -0.472, 31.76]], "only_these_atoms_are_printed": "those from 0.7 Å inside the outermost cations' planes to 3.7 Å outside", "atoms_x_y_z_A": "Mo -0.55 10.33 -2.71; Mo 4.44 0.41 -2.65; Mo 1.83 7.60 -2.63; Mo 3.85 5.16 -2.60; Mo 0.72 12.57 -2.58; Mo 0.05 2.67 -2.54; Mo 1.67 0.12 -2.52; Mo 0.77 5.29 -2.51; Mo -1.10 7.85 -2.51; Mo 2.71 2.80 -2.50; Mo -2.29 12.57 -2.45; Mo 2.26 9.90 -2.43; N -0.92 11.62 -0.86; N 4.40 1.85 -0.84; N 1.89 12.91 -0.69; N 1.54 2.99 -0.68; N 1.70 6.64 -0.65; N -1.03 7.98 -0.45; N -0.91 4.92 -0.35; N 2.12 9.82 -0.21; N -0.84 14.66 -0.19; Sc 0.01 9.75 -0.08; Sc 5.55 0.06 -0.07; Sc 2.62 4.84 -0.05; Al 0.07 13.04 0.00; Al 2.70 1.63 0.01; Al 2.92 11.47 0.03; Al 2.82 8.08 0.04; Al -0.18 3.24 0.05; Al -0.05 6.53 0.07; N 2.71 14.65 16.78; N 0.11 3.14 16.84; N 2.85 8.01 16.84; N -0.01 12.92 16.84; N -0.17 9.79 16.86; N 0.08 6.62 16.89; N 2.83 11.55 16.90; N 2.94 1.72 16.93; N 2.69 4.87 17.04; Al -0.97 8.14 17.30; Al 4.81 1.59 17.33; Al 1.81 13.10 17.34; Al -0.99 11.40 17.44; Sc 1.85 9.77 17.46; Sc -0.96 14.68 17.47; Al 1.88 6.53 17.51; Al 1.89 3.21 17.53; Sc -0.89 4.86 17.54; N -0.13 1.51 19.13; N -1.09 8.13 19.16; N 1.52 13.54 19.18; Mo 2.22 4.74 20.16; Mo 0.35 7.17 20.24; Mo 3.05 7.16 20.31; Mo -1.57 9.68 20.32; Mo 4.05 2.28 20.33; Mo -2.52 14.60 20.33; Mo 1.33 2.36 20.33; Mo 2.27 12.04 20.33; Mo -0.69 12.07 20.34; Mo 0.25 14.52 20.42; Mo 1.34 9.70 20.46; Mo -0.58 4.76 20.49"}}, "polarised_downwards": {"outcome": "It stays polar, with 102% of the bulk's polarisation across its middle.", "between_the_outermost_cation_planes_A": 17.41, "barriers_at_the_bottom_and_top_eV": {"HSE06's edges on r²SCAN+rVV10's line-up": {"for_electrons": [1.76, 1.52], "for_holes": [2.48, 2.72]}, "r²SCAN+rVV10": {"for_electrons": [1.42, 1.18], "for_holes": [1.9, 2.14]}, "PBEsol": {"for_electrons": [1.16, 0.93], "for_holes": [1.68, 1.91]}, "LDA": {"for_electrons": [1.11, 0.89], "for_holes": [1.68, 1.9]}, "RPBE": {"for_electrons": [1.26, 1.03], "for_holes": [1.72, 1.96]}, "TASK": {"for_electrons": [1.78, 1.54], "for_holes": [2.18, 2.43]}, "PBEsol_on_a_finer_k-mesh": {"for_electrons": [1.16, 0.93], "for_holes": [1.68, 1.91]}}, "upward_field_in_the_film_MV_per_cm": {"r²SCAN+rVV10": -1.4, "PBEsol": -1.3, "LDA": -1.2, "RPBE": -1.4, "TASK": -1.4}, "r²SCAN+rVV10_in_the_middle": {"upward_polarisation_of_its_structure_at_no_field_uC_per_cm2": -108.0, "upward_displacement_field_uC_per_cm2": -108.7, "strain_across_the_film_percent": 0.2}, "r²SCAN+rVV10_cation_planes_from_the_bottom": {"height_A": [0.0, 2.51, 4.99, 7.48, 9.97, 12.45, 14.94, 17.41], "cations'_offset_above_their_layer's_anions_A": [-0.54, -0.51, -0.51, -0.51, -0.51, -0.51, -0.5, -0.52], "that_offset_in_the_bulk_A": [-0.5, -0.5, -0.5, -0.5, -0.5, -0.5, -0.5, -0.5], "states_at_the_Fermi_level_per_eV_and_cation": [0.05, 0.01, 0.0012, 0.00024, 8.6e-05, 0.00045, 0.004, 0.036], "cations'_mean_Bader_charge_e": [2.04, 2.22, 2.23, 2.23, 2.23, 2.23, 2.23, 2.19]}, "r²SCAN+rVV10_interfaces": {"bottom": {"outermost_cations_to_the_electrode's_first_plane_A": 2.59, "that_plane's_buckling_A": 0.42, "outermost_non-metals'_heights_beyond_those_cations_A": {"N": [-0.64, -0.61, -0.6, -0.58, -0.55, -0.55, -0.53, -0.5, -0.31]}, "contacts_from_the_film_to_the_electrode": [{"pair": "N–Mo", "per_nm2": 1.2, "shortest_and_mean_A": [2.62, 2.62]}, {"pair": "Al–Mo", "per_nm2": 14.5, "shortest_and_mean_A": [2.76, 2.9]}, {"pair": "Sc–Mo", "per_nm2": 18.1, "shortest_and_mean_A": [2.77, 3.49]}], "Bader_charge_of_the_electrode's_nearer_half_e_per_nm2": -3.2, "outermost_non-metals'_mean_Bader_charges_e": {"N": -2.21}, "search": "PET-MAD relaxed 192 structures, and DFT tried 4. In J/m² over the chosen one they had 0.00, 0.04, 0.25, 0.27 in r²SCAN+rVV10, roughly, and 0.00, 0.20, 0.25, 0.26 on PET-MAD."}, "top": {"outermost_cations_to_the_electrode's_first_plane_A": 2.57, "that_plane's_buckling_A": 0.53, "outermost_non-metals'_heights_beyond_those_cations_A": {"N": [0.14, 0.16, 0.3, 0.33, 0.35, 0.76, 0.86, 0.86, 0.89, 2.53, 2.58, 3.7]}, "contacts_from_the_film_to_the_electrode": [{"pair": "N–Mo", "per_nm2": 38.6, "shortest_and_mean_A": [1.96, 2.19]}, {"pair": "Al–Mo", "per_nm2": 14.5, "shortest_and_mean_A": [2.65, 2.95]}, {"pair": "Sc–Mo", "per_nm2": 14.5, "shortest_and_mean_A": [2.79, 3.22]}], "Bader_charge_of_the_electrode's_nearer_half_e_per_nm2": 7.71, "outermost_non-metals'_mean_Bader_charges_e": {"N": -1.82}, "search": "PET-MAD relaxed 192 structures, and DFT tried 4. In J/m² over the chosen one they had 0.00, 0.02, 0.21, 0.13 in r²SCAN+rVV10, roughly, and 0.00, 0.11, 0.20, 0.21 on PET-MAD."}}, "r²SCAN+rVV10_structure": {"formula": "Sc24N75Al48Mo60", "cell_A": [[5.636, 0.0, 0.0], [-2.818, 14.715, 0.0], [2.631, -0.068, 31.494]], "only_these_atoms_are_printed": "those from 0.7 Å inside the outermost cations' planes to 3.7 Å outside", "atoms_x_y_z_A": "Mo 3.02 9.83 -2.73; Mo 1.05 4.90 -2.72; Mo 1.14 12.22 -2.68; Mo -0.80 14.62 -2.68; Mo -1.67 12.20 -2.67; Mo 2.10 14.63 -2.61; Mo 0.08 2.49 -2.56; Mo 2.90 2.34 -2.56; Mo 2.09 7.37 -2.54; Mo -0.74 7.26 -2.53; Mo 3.81 4.85 -2.44; Mo 0.20 9.82 -2.31; Al 0.84 8.10 -0.07; Al 0.85 11.50 -0.04; Al 0.92 1.57 -0.03; Al 3.70 6.52 -0.01; Al -1.98 13.06 0.00; Al 3.76 3.20 0.01; Sc 3.57 9.79 0.02; Sc 0.88 4.90 0.04; Sc 0.81 14.65 0.08; N 0.06 9.79 0.31; N 2.98 4.85 0.50; N -2.75 14.69 0.53; N 2.62 7.96 0.55; N -0.08 3.07 0.55; N 2.70 1.74 0.58; N -0.17 6.68 0.60; N 2.63 11.59 0.61; N -0.20 12.90 0.64; Al -0.01 13.08 17.23; Al 2.74 11.49 17.24; Al 0.05 3.21 17.40; Al 2.92 1.60 17.41; Sc -2.68 14.70 17.44; Al 2.63 8.07 17.47; Sc -0.05 9.89 17.48; Al -0.16 6.52 17.49; Sc 2.82 4.76 17.52; N 0.91 14.68 17.55; N 3.45 9.75 17.57; N 0.75 4.90 17.71; N -1.78 12.86 17.74; N 0.98 11.65 17.76; N 3.97 3.00 18.17; N 3.67 6.56 18.27; N 1.21 1.85 18.27; N 0.80 7.98 18.30; Mo 3.30 9.83 19.70; Mo 1.20 11.92 19.82; Mo -1.96 12.55 19.85; Mo -0.28 2.45 19.92; N -0.70 10.95 19.94; Mo 0.82 4.79 19.97; Mo 2.20 7.20 19.97; N -0.07 13.52 19.99; Mo 2.72 2.64 19.99; Mo 4.36 0.03 20.03; Mo -0.77 7.22 20.06; Mo 1.52 0.42 20.06; Mo 0.50 9.37 20.16; Mo 3.70 4.95 20.23"}}, "notes_on_the_results": {"doubts": ["With the film polarised downwards, the top electrode's plane 1, counted from the film, rearranged, with atoms 0.4 Å (rms) from its crystal's sites."]}, "run_times": ["r²SCAN+rVV10 relaxation of the film's bulk crystal in VASP (12 atoms): 1,844 s on 32 vCPUs (AMD EPYC).", "r²SCAN+rVV10, PBEsol, LDA, RPBE, TASK band edges of the film's bulk crystal in VASP (12 atoms): 82 s on 32 vCPUs (Intel Xeon).", "HSE06 band edges of the film's bulk crystal in VASP (12 atoms): 927 s on 32 vCPUs (AMD EPYC).", "r²SCAN+rVV10 Berry phases and PBEsol optical permittivity of the film's bulk crystal in VASP (12 atoms): 672 s on 32 vCPUs (AMD EPYC).", "r²SCAN+rVV10 relaxation of an electrode's bulk crystal in VASP (2 atoms): 164 s on 16 vCPUs (AMD EPYC).", "r²SCAN+rVV10 relaxation and single points of a molecule in VASP (2 atoms): 178 s on 16 vCPUs (AMD EPYC).", "search for an interface's structure with the learned potential PET-MAD, 4 runs (132 to 135 atoms): 606 to 807 s each on 32 vCPUs (AMD EPYC).", "first relaxation of a capacitor with the learned potential PET-MAD, 18 runs (168 to 207 atoms): 15 to 36 s each on 8 vCPUs (AMD EPYC).", "r²SCAN+rVV10 relaxation of a capacitor in VASP, with steps from PET-MAD, 21 runs (168 to 207 atoms): 2,418 to 11,731 s each on 32 vCPUs (AMD EPYC, Intel Xeon).", "r²SCAN+rVV10 single point of a capacitor in VASP, with Bader charges by critic2, 3 runs (204 to 207 atoms): 1,691 to 2,105 s each on 32 vCPUs (AMD EPYC).", "PBEsol, LDA, RPBE single points of a capacitor in VASP, 3 runs (204 to 207 atoms): 1,584 to 2,461 s each on 32 vCPUs (Intel Xeon).", "PBEsol single point of a capacitor in VASP, 3 runs (204 to 207 atoms): 1,101 to 1,930 s each on 32 vCPUs (AMD EPYC, Intel Xeon).", "r²SCAN+rVV10 single point of a capacitor with spin in VASP, 3 runs (204 to 207 atoms): 2,960 to 4,341 s each on 32 vCPUs (Intel Xeon).", "TASK single point of a capacitor in VASP, 3 runs (204 to 207 atoms): 1,982 to 3,376 s each on 32 vCPUs (AMD EPYC).", "r²SCAN+rVV10 band edges and Berry phase of a crystal that repeats the film's middle in VASP, 3 runs (12 atoms): 76 to 150 s each on 32 vCPUs (AMD EPYC, Intel Xeon)."]}